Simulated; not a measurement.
{"property": "adsorption energy", "adsorbate": "NH3", "adsorbate_name": "ammonia", "adsorbate_formula": "H3N", "surface": "bare monoclinic WO₃(001)", "series": ["Adsorption of the hydrides of C, N, O and F on bare monoclinic WO₃(001), changing the element", "Adsorption of ammonia and the methylamines on bare monoclinic WO₃(001), changing the number of methyl groups", "Adsorption of ammonia and the primary amines, RNH2, on bare monoclinic WO₃(001), changing the group R", "Adsorption of NHx on bare monoclinic WO₃(001), changing the number of H", "Adsorption of NH3 on bare oxides, changing the oxide"], "definition": "The energy of the slab with one adsorbate, less those of the relaxed clean slab and the free adsorbate, so that a negative one means binding. It has no zero-point, thermal or spin–orbit term.", "method": "Plane-wave PAW DFT, with a dipole correction and Gaussian smearing of 0.01 eV, extrapolated to none. r²SCAN+rVV10 relaxed the slabs at a cutoff of 570 eV with a shifted 2×2 mesh. rev-vdW-DF2, RPBE-D3, HSE06-D3 and ωB97M-V are self-consistent single points on those structures, at 510 eV (570 for ωB97M-V). D3 is the dftd3 library's, with zero damping for RPBE and Becke–Johnson damping for HSE06. The free adsorbate is in a box, at Γ. The DFT code's cutoffs are the middle of a smooth edge, and its single points have its search for lower electronic states. The slab's runs have no spin, and that with the adsorbate was tested for a magnetic state.", "slab": "The slab was cut from the bulk crystal, with 4 layers of octahedra, of which the lowest 2 are held. Half of the outer W keep their upright O. Its back is bare and relaxed. Its cell has 96 O and 32 W, and one adsorbate on one side, which is 0.92 per nm².", "search": "The learned potential PET-MAD with D3 proposed poses from 80 starts and 48 further moves. DFT took a few steps in 3 trials, and went on to relax 2. The search was for the whole molecule, and didn't look for its reactions, whose products may lie much lower. Starts were put in contact, so a barrier may lie between the gas and a structure here.", "known_errors": "Against 25 measured energies of small molecules on bare MgO, TiO₂ and ZnO, r²SCAN+rVV10 passed our check. It missed them by 0.12 eV on average (20% of their mean), always binding too strongly, and changes between like cases by 0.08 eV (23%). The other methods' errors in the energies were 9% in rev-vdW-DF2, 17% in RPBE-D3, 24% in HSE06-D3 and 19% in ωB97M-V. In 76 adsorptions of molecules on silicon and, less often, its oxide and nitride, mostly weak ones, the mean differences from our values corrected to CCSD(T) were 8% (0.05 eV) for r²SCAN+rVV10, 10% for rev-vdW-DF2, 12% for ωB97M-V, 15% for RPBE-D3 and 17% for HSE06-D3. In 70 random cases, two searches that were at least as thorough as this one differed by over 0.05 eV in five (by up to 1.2 eV, or about 50%), and in a sixth only one of them found a minimum with the molecule whole. So a lower structure is missed in a few per cent or more. In 25 cases, 1.3 to 2 times the area moved the energy by 0.02 eV on average (1%), and 0.19 at most. In 27 cases on nine crystalline faces, a slab half as thick again moved it by 0.01 eV on average (1%) and 0.08 at most, but on rutile TiO₂(110) the thickness moved it by up to 0.3 eV (12%).", "notes": ["The crystal's relaxed lattice is up to 2.5% from the measured one (Acta Cryst. B 25, 1420), and the slab's W planes lie 3 to 4% further apart than in that relaxed crystal."], "adsorption_energy_eV": {"r²SCAN+rVV10": -1.58, "rev-vdW-DF2": -1.42, "RPBE-D3": -1.2, "HSE06-D3": -1.4, "ωB97M-V": -1.53}, "agreement": "The 5 functionals agree on the sign. They span 0.38 eV, or 24% of r²SCAN+rVV10's value.", "log10_of_the_desorption_rate_per_s": {"about": "Only an estimate, which takes the binding energy for the barrier. Its prefactor of 1e15 per second is assumed, and could be off by two or three powers of ten. Each 0.1 eV of error in the energy is about another, and r²SCAN+rVV10 mostly binds too strongly, so the true rate is probably higher, and may lie outside the range. A reaction may come first.", "150 °C": {"r²SCAN+rVV10": -4, "range_over_the_functionals": [-4, 1]}, "300 °C": {"r²SCAN+rVV10": 1, "range_over_the_functionals": [1, 4]}}, "in_r²SCAN+rVV10": {"geometry": {"about": "A bond here is a distance within 0.4 Å of the sum of two covalent radii, or 0.3 Å with H.", "binding": "Its N is bonded to 1 W of the surface. It donates 2 hydrogen bonds.", "bonds_to_the_surface": {"adsorbate N (which had bonds to 3 H) to surface W (which had bonds to 5 O)": {"ang": [2.33], "bond_index_ICOBI": [0.33]}}, "hydrogen_bonds_ang": [{"adsorbate N–H···O": 2.12}, {"adsorbate N–H···O": 2.19}], "height_of_its_lowest_N_over_the_outermost_O_ang": -0.03, "its_most_changed_bonds_free_and_adsorbed_ang": {"N–H": [[1.013, 1.02], [1.013, 1.019], [1.013, 1.015]]}, "angles_free_and_adsorbed_deg": {"at its bonded N": [[106.4, 106.5, 106.5], [107.2, 107.5, 107.7]]}, "largest_move_in_the_slab_but_for_H_ang": {"O": 0.17}, "shortest_distance_to_its_periodic_images_ang": 8.79}, "parts_of_the_energy_eV": {"straining_the_slab": 0.28, "straining_the_adsorbate": 0.0, "joining_the_two_in_those_shapes": -1.86}, "rVV10's_term_within_the_whole_eV": -0.2, "bader_charges_e": {"net_on_the_adsorbate's_atoms": 0.13, "at_its_closest_bonds_before_and_after": {"adsorbate N (which had bonds to 3 H)": [-1.05, -1.15], "surface W (which had bonds to 5 O)": [3.13, 3.16]}}, "dipole_of_the_free_adsorbate_debye": 1.5, "shift_of_the_vacuum_level_on_adsorption_eV": -0.61, "vibrations": {"about": "Harmonic and unscaled. The slab is fixed. Modes against the surface are rough, and those under 100 cm⁻¹ aren't listed.", "free_per_cm": [3594, 3594, 3467, 1668, 1667, 1039], "adsorbed_per_cm": [3547, 3478, 3389, 1662, 1644, 1286, 699, 668, 344, 203, 191, 175], "change_of_zero_point_energy_on_adsorption_eV": 0.14}, "structure": {"about": "In Å, from the slab's nearest atom, with z along the outward normal.", "cell_ang": [[10.416, 0.0, 0.0], [-0.042, 10.416, 0.0], [0.0, 0.0, 33.0]], "adsorbate": ["N -2.18 -2.16 -0.01", "H -2.07 -3.03 0.50", "H -3.06 -1.74 0.28", "H -1.44 -1.53 0.29"], "nearest_atoms_of_the_slab": ["O 0.00 0.00 0.00", "O -4.73 -0.35 -0.02", "W -2.15 -2.55 -2.31", "O -3.37 -1.05 -2.26", "O -0.73 -1.35 -2.27", "O -1.07 -3.98 -1.81", "O -3.68 -3.60 -1.77", "W 0.34 0.16 -1.66", "W -4.76 0.06 -1.67", "O 0.36 -5.43 0.04", "O -5.09 -5.09 0.04", "O -1.12 1.28 -2.13", "O -3.63 1.57 -1.64", "O 1.84 -1.07 -1.74"]}}, "orbital_levels_from_the_vacuum_eV": {"about": "A thin slab's edges differ from a thick crystal's, and may be those of either face. An empty level within 1.2 eV of the vacuum is left out.", "r²SCAN+rVV10": {"clean_slab_over_the_whole_zone": {"highest_filled": -8.24, "lowest_empty": -6.9}, "free_adsorbate": {"highest_filled": -6.49}, "clean_slab_on_the_mesh": {"highest_filled": -8.37, "lowest_empty": -6.31}, "with_the_adsorbate_on_the_mesh": {"highest_filled": -7.77, "lowest_empty": -5.7, "shares_of_those_on_the_adsorbate": [0.0, 0.0]}}, "HSE06": {"clean_slab_over_the_whole_zone": {"highest_filled": -8.99, "lowest_empty": -6.78}, "free_adsorbate": {"highest_filled": -7.36}, "clean_slab_on_the_mesh": {"highest_filled": -9.12, "lowest_empty": -6.17}, "with_the_adsorbate_on_the_mesh": {"highest_filled": -8.51, "lowest_empty": -5.55, "shares_of_those_on_the_adsorbate": [0.0, 0.0]}}}, "runs_below": "They are those on the slab with its adsorbate, and any that ran out of memory. The references' had like inputs, and are left out with their warnings. The first steps were stopped after six on purpose, which the DFT code can call a failure.", "run_times": ["search for poses with the learned potential PET-MAD-S 1.6.0 and D3 (132 atoms): 1,439 s on 16 vCPUs (Intel Xeon).", "r²SCAN+rVV10 first steps from several poses in the DFT code (132 atoms): 535 s on 8 vCPUs (AMD EPYC).", "r²SCAN+rVV10 relaxation, 2 runs (132 atoms): 124 to 557 s each on 8 vCPUs (AMD EPYC).", "r²SCAN+rVV10 forces at displaced structures, for vibrations, in the DFT code (132 atoms): 1,120 s on 8 vCPUs (AMD EPYC).", "r²SCAN+rVV10 single point (132 atoms): 394 s on 16 vCPUs (AMD EPYC).", "rev-vdW-DF2 and RPBE single points (132 atoms): 125 s on 8 vCPUs (AMD EPYC).", "HSE06 single point (132 atoms): 778 s on 16 vCPUs (AMD EPYC).", "ωB97M-V single point (132 atoms): 4,144 s on 16 vCPUs (Intel Xeon)."]}